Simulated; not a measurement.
{"formula": "LaNi3Au2", "space_group": "P6/mmm", "property": "Mössbauer parameters", "of": {"nucleus": "197Au"}, "method": {"name": "r²SCAN", "program": "dft", "known_error": "Those of linear gold(I) were 11 to 38% too small, and those of square-planar gold(III) up to 1.9 mm/s off, most of all where the measured one is near zero. These runs use the DFT code's usual PAW data, as the ground state did."}, "notes": ["The hyperfine field rests on the calculated magnetic order, leaves out its orbital and dipolar parts, which can be as large, and isn't given as a value. It has hardly been tested at this nucleus, and may be several times off.", "Spin–orbit coupling is left out, which can move the gradients at and beside Au. In our tests it moved some heavy elements' by next to nothing, and Bi's in Bi₂Se₃ by over half.", "The gradients are those of the magnetic state, whose order, uneven filling of the orbitals or slight distortion can give a site a gradient or an asymmetry that the structure's symmetry forbids.", "The line was fitted to shifts from −1.47 to +2.45 mm/s, so one outside that range may be further off."], "caution": "The crystal's structure or ground state is in some doubt; see the notes after the results.", "structure": {"cell": {"a": 5.285, "c": 4.188}, "sites": [["La", "1a", 0, 0, 0], ["Ni", "3g", 0.5, 0, 0.5], ["Au", "2c", "1/3", "2/3", 0]], "relaxed_in": "r²SCAN", "starting_structure": "a calculated one from the Alexandria database"}, "values": {"sites": {"Au": {"isomer_shift_mm_per_s": null, "quadrupole_splitting_mm_per_s": -3.48, "Vzz_1e21_V_per_m2": -32.8, "asymmetry": 0, "Vzz_axis": "along c", "contact_hyperfine_field_T": null}}}, "ground_state": {"method": "r²SCAN", "program": "dft", "energy_above_hull_meV_per_atom": 112, "magnetic_order": "ferromagnetic", "kind_of_order_is_decided_in_this_method": false}, "notes_on_the_results": {"notes": ["The parameters are for atoms at rest. Velocities are for the γ ray of 77.3 keV. The splitting has the sign of eQVzz, for the ground level's tabulated quadrupole moment Q of +547 mb (Stone, IAEA, INDC(NDS)-0833, 2021).", "At Au the isomer shift comes out as +5.16 mm/s.", "At Au the calculation gives a contact hyperfine field of −5.4 T, counted as positive along the crystal's net spin moment.", "By Löwdin's projections in the DFT code, Au's d orbitals hold 9.60 electrons, and dxy + dx²−y² − (dxz + dyz)/2 − dz² is +0.02, with z along the axis of Vzz. These counts move charge from anions to cations, so they compare only between sites with like neighbours, and to about 0.03 electron. A positive imbalance makes Vzz more positive, but uneven p orbitals, which aren't counted, often outweigh it.", "The isomer shift is against a source in Pt, from the density at the nucleus by a straight line that is fitted to the measured shifts of 12 sites. It misses those by nearly a fifth of their range, so the shift isn't given as a value.", "The remaining notes are on the crystal's structure and ground state.", "The magnetic order is undecided, since the lowest states are too close to rank with confidence. DFT often gives a metal weak moments that the real one lacks, so this one's may not be real."]}, "run_times": {"this_property": ["r²SCAN single point with electric field gradients (6 atoms, 5,120 k-points, spin-polarised): 3.1 min on 4 vCPUs (Intel Xeon).", "r²SCAN single point with electric field gradients on a coarser k-mesh as a check (6 atoms, 2,160 k-points, spin-polarised): 1.9 min on 4 vCPUs (Intel Xeon).", "r²SCAN single point (6 atoms, 1,200 k-points, spin-polarised): 2.1 min on 4 vCPUs (AMD EPYC).", "Together these used 29 vCPU-minutes."]}}